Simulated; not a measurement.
{"formula": "PbPdSi(P2O7)2", "space_group": "P2_1/m", "property": "band gap under pressure", "method": {"name": "r²SCAN, from cells of slightly less and more volume with the shape and atoms relaxed, at 0 K", "program": "dft", "known_error": "In our tests of r²SCAN on nine mostly stiff crystals without moments, the gap's dE/d ln V was on average 1.0 eV from the measured one and its dE/dP 7 meV per GPa, though a soft crystal's error per GPa can be many times that."}, "notes": ["The slopes leave out spin–orbit coupling, which can change them.", "The remaining notes are on the crystal's structure and ground state.", "In our tests on compounds of Rh, Ir, Pd, Pt or Au with oxygen or a halogen, the gap in r²SCAN was typically 30 to 50% narrower than HSE06's, which may itself be too wide."], "structure": {"cell": {"a": 4.613, "b": 17.258, "c": 6.457, "beta": 102.1}, "sites": [["Pb", "2e", 0.1152, 0.25, 0.8623], ["Pd", "2e", 0.6236, 0.25, 0.3571], ["Si", "2a", 0, 0, 0], ["P", "4f", 0.1203, 0.1232, 0.3518], ["P", "4f", 0.432, 0.0861, 0.7774], ["O", "4f", 0.0655, 0.5683, 0.8059], ["O", "4f", 0.0677, 0.6702, 0.5247], ["O", "4f", 0.1578, 0.074, 0.872], ["O", "4f", 0.314, 0.1716, 0.236], ["O", "4f", 0.3271, 0.0718, 0.5268], ["O", "4f", 0.3442, 0.522, 0.159], ["O", "4f", 0.4652, 0.6685, 0.1859]], "relaxed_in": "r²SCAN", "starting_structure": "a calculated one from the Materials Project"}, "values": {"gap_slope_with_pressure_meV_per_GPa": 30.9, "gap_slope_with_log_volume_eV": -1.89, "least_direct_gap_slope_with_log_volume_eV": -2.19, "hydrostatic_bulk_modulus_GPa": 61.0}, "ground_state": {"method": "r²SCAN", "program": "dft", "energy_above_hull_meV_per_atom": 0, "band_gap_eV": 2.3, "band_gap_with_spin_orbit_eV": 2.28, "magnetic_order": "none"}, "notes_on_the_results": {"notes": ["With 2% less and more volume (steps of 0.02 in ln V), and the shape and atoms relaxed, the pressure changes by +1.27 and −1.17 GPa, which is a bulk modulus of 61.0 GPa. Each 1% of volume changes a by 0.48%, b by 0.32% and c by 0.28%, and the angles too.", "The r²SCAN gap changes by +39 meV when squeezed and by −37 meV when stretched, so dE/d ln V is −1.89 eV and dE/dP is 30.9 meV per GPa.", "The least direct gap changes by +44 meV when squeezed and by −44 meV when stretched, so its dE/d ln V is −2.19 eV and its dE/dP is 35.8 meV per GPa."]}, "run_times": {"this_property": ["r²SCAN relaxation in a fixed cell, 7 runs (42 atoms, 96 k-points): from 31 s (4 steps) to 2.5 min (6 steps) on 16 vCPUs, summing to 10 min.", "r²SCAN single point with band energies, 3 runs (42 atoms, 20 k-points, bands at 56 k-points): 25 to 37 s each on 16 vCPUs (Intel Xeon), summing to 87 s.", "Together these used 3.1 vCPU-hours."]}}